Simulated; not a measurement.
{"formula": "Cr3Sn2Se8", "space_group": "C2/m", "property": "lattice thermal conductivity", "of": {"temperature_K": 600}, "method": {"name": "the phonons' Boltzmann equation with three-phonon, four-phonon and isotope scattering but none by electrons or spins, and wave-like tunnelling between branches, on forces from r²SCAN", "program": "The DFT code, phono3py 4.13 and FourPhonon 1.3, with our own scripts for the force constants", "known_error": "In our test of r²SCAN near 300 K on 7 crystals with such strongly damped phonons, it was typically a factor of 1.4 from the measured value, and mostly too low. None of those was a metal or a magnet, or held hydrogen."}, "notes": ["The crystal is taken as perfectly ordered, and any mixing of its elements on one kind of site, as in a solid solution, would usually lower the conductivity, and greatly if their masses differ widely.", "The conductivity is a mean over directions, for the perfect lattice as it is at 0 K, whether or not that survives to this temperature.", "The force constants were fitted to the forces in 54 randomly displaced supercells, without the long-range forces of Born charges, which need a gap.", "In r²SCAN the crystal has no gap, or one of under 0.1 eV. Heat that electrons carry, which is most of a good metal's, is left out, and so is their scattering of phonons. In our test, InAs, InSb and black phosphorus, whose calculated gaps are under 0.1 eV, came within 13% of their measured conductivities. Cu, TiC and θ-TaN came within 15% of the lattice's part in published calculations that have that scattering, but W was 4 times as high. Al was about 2 to 3.5 times as high as published even without it. TiN, HfN, TaC and NbC, which were checked for their high values, were 4 to 9 times as high as published lattice parts.", "The strongest bonds set the cubic forces' share, which says little of a loosely held atom.", "The carriers' medians are weighted by the heat that each mode carries, and that of the free path needn't be the product of the other two. These medians follow whichever modes still carry the heat, so more scattering can raise them.", "Branches are counted from the lowest at each wavevector.", "The phonons' mesh has 630 wavevectors, and a listed mode's share of the heat is that of all its equivalent wavevectors together. The modes nearest Γ also stand for the longer waves that the mesh misses, so their shares, and those of the lowest frequencies, depend on the mesh.", "Tunnelling between branches is in the conductivity, and is left out of the shares of the heat and of the medians.", "An element's sites are numbered in the order in which the structure lists them.", "The heat capacity and the diffusivity too are the vibrations' alone.", "The supercells' electrons are smeared by 0.2 eV, which weakens any anomaly that comes from the Fermi surface.", "Wavevectors q are in the reciprocal axes of the conventional cell.", "The values leave out spin–orbit coupling.", "The remaining notes are on the crystal's structure and ground state.", "Without a U, r²SCAN can turn an insulating sulfide or selenide with moments into a metal, as r²SCAN did GaV₄S₈ in our tests, though most such metals had no gap in HSE06 either.", "r²SCAN can give a metal moments that are too large, or that the real one lacks, and can choose the wrong order."], "caution": "Some of these results are doubtful; see the notes after them.", "structure": {"cell": {"a": 13.28, "b": 7.543, "c": 6.471, "beta": 108.34}, "sites": [["Cr", "2a", 0, 0, 0], ["Cr", "4h", 0, 0.2502, 0.5], ["Sn", "4i", 0.2449, 0, 0.4757], ["Se", "4i", 0.1101, 0, 0.7333], ["Se", "4i", 0.3877, 0, 0.2732], ["Se", "8j", 0.1123, 0.2461, 0.2453]], "relaxed_in": "r²SCAN", "starting_structure": "a calculated one from the Alexandria database"}, "values": {"conductivity_W_per_m_K": 1.1, "conductivity_by_axis_W_per_m_K": {"a": 1.1, "b": 1.4, "c": 0.82}, "principal_conductivities_W_per_m_K": [0.75, 1.1, 1.4], "isotopically_pure_conductivity_W_per_m_K": 1.1, "conductivity_in_100_nm_grains_W_per_m_K": 0.87, "conductivity_by_axis_within_one_100_nm_grain_W_per_m_K": {"a": 0.87, "b": 1.1, "c": 0.64}, "frequency_below_which_heat_is_carried_in_100_nm_grains_cm-1": {"50%": 40, "90%": 100}, "percent_of_heat_by_the_lowest_three_branches_in_100_nm_grains": 75, "lattice_thermal_diffusivity_mm2_per_s": 0.63, "isochoric_heat_capacity_MJ_per_m3_K": 1.73, "heat_carriers": {"median_free_path_nm": 18, "median_speed_km_per_s": 2.0, "median_lifetime_ps": 8.3, "percent_of_heat_capacity_that_carries_half_the_heat": 0.62}, "frequency_below_which_heat_is_carried_cm-1": {"50%": 34, "90%": 88}, "percent_of_heat_by_frequency_cm-1": {"0 to 20": 16, "20 to 40": 42, "40 to 60": 22, "60 to 80": 8, "80 to 100": 4, "100 to 120": 2, "120 to 140": 1, "over 140": 5}, "percent_of_heat_by_branch": {"1": 23, "2": 28, "3": 30, "4": 2, "5": 2, "6": 2, "7 to 39": 13}, "modes_that_carry_the_most_heat": [{"branch": 3, "at": "q = (1/5, 0, 0)", "equivalent_wavevectors": 2, "frequency_cm-1": 22, "speed_km_per_s": 4.1, "lifetime_ps": 33, "percent_of_heat": 3.9}, {"branch": 3, "at": "q = (0, 1/7, 0)", "equivalent_wavevectors": 2, "frequency_cm-1": 26, "speed_km_per_s": 4.0, "lifetime_ps": 26, "percent_of_heat": 3.9}, {"branch": 3, "at": "q = (1/5, 1/7, −1/9)", "equivalent_wavevectors": 4, "frequency_cm-1": 34, "speed_km_per_s": 3.5, "lifetime_ps": 20, "percent_of_heat": 3.4}, {"branch": 3, "at": "q = (0, 0, 1/9)", "equivalent_wavevectors": 2, "frequency_cm-1": 20, "speed_km_per_s": 3.2, "lifetime_ps": 31, "percent_of_heat": 2.5}, {"branch": 2, "at": "q = (1/5, 1/7, 0)", "equivalent_wavevectors": 4, "frequency_cm-1": 20, "speed_km_per_s": 2.4, "lifetime_ps": 27, "percent_of_heat": 2.3}, {"branch": 2, "at": "q = (1/5, 0, −1/9)", "equivalent_wavevectors": 2, "frequency_cm-1": 15, "speed_km_per_s": 2.2, "lifetime_ps": 53, "percent_of_heat": 2.1}, {"branch": 1, "at": "q = (0, 1/7, 1/9)", "equivalent_wavevectors": 4, "frequency_cm-1": 19, "speed_km_per_s": 2.0, "lifetime_ps": 32, "percent_of_heat": 1.9}, {"branch": 3, "at": "q = (1/5, 1/7, 0)", "equivalent_wavevectors": 4, "frequency_cm-1": 34, "speed_km_per_s": 3.9, "lifetime_ps": 8.3, "percent_of_heat": 1.9}], "heat_capacity_weighted_anharmonic_linewidth_percent_of_frequency": 4.6, "cubic_forces_at_classical_thermal_displacements_percent_of_harmonic": 29, "four_phonon_percent_of_heat_carrying_phonons_scattering": 14, "tunnelling_percent_of_conductivity": 14}, "ground_state": {"method": "r²SCAN", "program": "dft", "energy_above_hull_meV_per_atom": 37, "magnetic_order": "antiferromagnetic"}, "notes_on_the_results": {"notes": ["The direction of the lowest principal value lies 7° from the normal to a and b.", "The forces are those of the antiferromagnetic state that was calculated, at 0 K. Its spins then have less symmetry than the crystal, so the fit averages the force constants over their domains, and misses the harmonic forces by 3.0%. Heat that the spins carry is left out, and so is their scattering of phonons. That scattering would lower the lattice's part, above all where the spins are disordered.", "The conductivity would be 15% higher without four-phonon scattering, and unchanged in the relaxation-time approximation.", "Our own correction for the longest sound waves, which phono3py's mesh samples poorly, gives 13% of the conductivity.", "The grains' walls are taken to scatter every phonon. The conductivity in grains includes 0.15 W/(m K) of tunnelling, which was calculated again with the walls' scattering added to the modes' widths. The values by axis within one grain include tunnelling.", "Tunnelling isn't calculated again for the mean values without four-phonon scattering and with one isotope of each element, but is held at 0.15 W/(m K).", "By the fitted force constants, the lowest optical mode at Γ is 61 cm⁻¹, with 78% of its kinetic energy on Sn and 22% on Se (19% on Se3); and the lowest mode of the waves that double the cell, at q = (0, 0, 1/2), is 38 cm⁻¹, moving the atoms mostly along a, with 67% of its kinetic energy on Se (25% on Se3 and 22% on Se2), 18% on Sn and 14% on Cr (14% on Cr2). Under 40 cm⁻¹ the fit can be off by tens of cm⁻¹, and can hide a weak instability. A mode can be low because its atoms are heavy, so these shares needn't show which atom is held most loosely.", "At 600 K its phonons are strongly damped. Heat then also shifts their frequencies, which is left out, and can change the value by a third or more.", "A separate calculation of its harmonic spectrum, by frozen waves, found no imaginary mode at its own wavevectors.", "The remaining notes are on the crystal's structure and ground state.", "In its magnetic order, a distortion shifts atoms by up to 0.05 Å, which is averaged out in the structure that is given."]}, "run_times": {"this_property": ["Drawing of randomly displaced supercells: 2 s on 4 vCPUs (Intel Xeon).", "r²SCAN single point, 58 runs (spin-polarised): from 1.8 min (78 atoms, 2×2×2 k-mesh) to 12 min (130 atoms, 18 k-points) on 16 vCPUs, summing to 3.6 h.", "phono3py and FourPhonon, phonon Boltzmann transport with three-phonon scattering and randomly sampled four-phonon processes, after a fit of force constants to given forces (13 atoms, 630 three-phonon q-points): 4.4 min on 16 vCPUs (AMD EPYC).", "Together these used 59 vCPU-hours."]}}